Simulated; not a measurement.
{"formula": "PuCo2", "space_group": "Fd-3m", "property": "Bader charges", "method": {"name": "r²SCAN, with Bader's analysis of the density", "program": "our DFT code", "known_error": "In our tests on over 100 crystals, our DFT code's and VASP's mean charges of an element differed by 0.01 e in the median, and by about 0.3 e at most, in perchlorates, where our DFT code's match a calculation with all the electrons."}, "notes": ["A Bader charge is not an oxidation state: in a salt it's usually smaller, and in an alloy it also counts how the atoms share the space.", "Our own script averages the atoms' charges, and gives any maximum of the density on a bond between two like atoms of a non-metal or metalloid to those atoms.", "Electrons between the atoms, as in an electride, count as an atom's unless the density has a maximum there.", "The values leave out spin–orbit coupling.", "The remaining notes are on the crystal's structure and ground state.", "r²SCAN puts the magnetic metals Cr, Fe and Co too low in energy beside many of their compounds, so one that has been made can seem unstable, most of all where that element is among its competing phases.", "A partly filled 5f shell has several states in r²SCAN, and a calculation can end in one that is up to 0.1 eV per atom above the lowest, with another gap and another ranking of the magnetic orders. In our tests, r²SCAN's volumes for metals with moments on plutonium ran from 6% too small to 10% too large.", "The ground state's moments on plutonium are the spins alone, without the orbital moments that spin–orbit coupling brings. The real moments on plutonium, and their order, may be quite different, and in many such metals they vanish.", "DFT can miss strong correlation in the 5f bands of plutonium, so the real states at the Fermi level may be quite different.", "r²SCAN can give a metal moments that are too large, or that the real one lacks, and can choose the wrong order."], "structure": {"origin_choice": 2, "cell": {"a": 7.143}, "sites": [["Pu", "8a", 0.125, 0.125, 0.125], ["Co", "16d", 0.5, 0.5, 0.5]], "relaxed_in": "r²SCAN", "starting_structure": "a measured one from the Crystallography Open Database"}, "values": {"mean_charges_e": {"Pu": 0.88, "Co": -0.44}, "mean_basin_volumes_Å3": {"Pu": 18.8, "Co": 13.4}}, "ground_state": {"method": "r²SCAN", "program": "our DFT code", "energy_above_hull_meV_per_atom": 7, "magnetic_order": "ferrimagnetic"}, "run_times": {"this_property": ["Our DFT code, r²SCAN single point with Bader charges (6 atoms, 1,024 k-points, spin-polarised): 36 s on 4 vCPUs (AMD EPYC)."]}}